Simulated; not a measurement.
{"formula": "Tb4Fe3B6", "space_group": "C2/m", "property": "Bader charges", "method": {"name": "r²SCAN, with Bader's analysis of the density", "program": "our DFT code", "known_error": "In our tests on ten compounds of lanthanides with 4f in the core, our DFT code's charge on the lanthanide was 0.03 to 0.08 e higher than VASP's, and no other element's differed by more."}, "notes": ["Sites are numbered by element in the order of the structure's list, and are given only where an element's atoms differ by 0.05 e or more.", "A Bader charge is not an oxidation state: in a salt it's usually smaller, and in an alloy it also counts how the atoms share the space.", "Our own script averages the atoms' charges, and gives any maximum of the density on a bond between two like atoms of a non-metal or metalloid to those atoms.", "Electrons between the atoms, as in an electride, count as an atom's unless the density has a maximum there.", "The remaining notes are on the crystal's structure and ground state.", "Tb is calculated as trivalent, with its 4f electrons held in the core, so their moment and levels are left out. Its PAW file is pslibrary's, regenerated with an added f projector that was set by agreement with VASP.", "r²SCAN puts the magnetic metals Cr, Fe and Co too low in energy beside many of their compounds, so one that has been made can seem unstable, most of all where that element is among its competing phases.", "r²SCAN can give a metal moments that are too large, or that the real one lacks, and can choose the wrong order."], "structure": {"cell": {"a": 9.282, "b": 5.335, "c": 7.558, "beta": 105.34}, "sites": [["Tb", "4i", 0.2253, 0, 0.77], ["Tb", "4i", 0.4433, 0, 0.2313], ["Fe", "2a", 0, 0, 0], ["Fe", "4i", 0.1277, 0, 0.3322], ["B", "4h", 0, 0.1678, 0.5], ["B", "8j", 0.1668, 0.3339, 0.5012]], "relaxed_in": "r²SCAN", "starting_structure": "a calculated one from the Materials Project"}, "values": {"mean_charges_e": {"Tb": 1.23, "Fe": -0.42, "B": -0.61}, "charges_of_unlike_sites_e": {"Fe1": -1.03, "Fe2": -0.12}, "mean_basin_volumes_Å3": {"Tb": 18.4, "Fe": 18.5, "B": 8.6}}, "ground_state": {"method": "r²SCAN", "program": "our DFT code", "energy_above_hull_meV_per_atom": 70, "magnetic_order_without_4f_moments": "antiferromagnetic"}, "notes_on_the_results": {"notes": ["The remaining notes are on the crystal's structure and ground state.", "The crystal's relaxation began in space group R-3m with 13 atoms in the primitive cell, and didn't keep that symmetry."]}, "run_times": {"this_property": ["Our DFT code, r²SCAN single point with Bader charges (26 atoms, 392 k-points, spin-polarised): 2.0 min on 16 vCPUs (AMD EPYC)."]}}